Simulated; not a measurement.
{"formula": "Li2Mn3RhO8", "space_group": "C2/m", "property": "Bader charges", "method": {"name": "r²SCAN+U (U = 1.7 eV on Mn), with Bader's analysis of the density", "program": "our DFT code", "known_error": "In our tests on over 100 crystals, our DFT code's and VASP's mean charges of an element differed by 0.01 e in the median, and by about 0.3 e at most, in perchlorates, where our DFT code's match a calculation with all the electrons."}, "notes": ["Sites are numbered by element in the order of the structure's list, and are given only where an element's atoms differ by 0.05 e or more.", "A Bader charge is not an oxidation state: in a salt it's usually smaller, and in an alloy it also counts how the atoms share the space.", "Our own script averages the atoms' charges, and gives any maximum of the density on a bond between two like atoms of a non-metal or metalloid to those atoms.", "The remaining notes are on the crystal's structure and ground state.", "In our tests on oxides, the gap in r²SCAN with a U missed measured ones by 0.5 eV on average, and was about as often too wide as too narrow.", "r²SCAN+U can choose the wrong magnetic order, or give one to a crystal that really has none."], "structure": {"cell": {"a": 10.27, "b": 5.727, "c": 5.854, "beta": 123.98}, "sites": [["Li", "4i", 0.3852, 0, 0.1383], ["Mn", "2a", 0, 0, 0], ["Mn", "4f", 0.25, 0.25, 0.5], ["Rh", "2c", 0, 0, 0.5], ["O", "4i", 0.2395, 0, 0.7094], ["O", "4i", 0.2584, 0, 0.2934], ["O", "8j", 0.026, 0.2312, 0.2624]], "relaxed_in": "r²SCAN+U (U = 1.7 eV on Mn)", "starting_structure": "a guess, made by putting other elements into another crystal's structure, and relaxing or resizing it with learned potentials"}, "values": {"mean_charges_e": {"Li": 0.91, "Mn": 1.94, "Rh": 1.35, "O": -1.12}, "charges_of_unlike_sites_e": {"Mn1": 1.82, "Mn2": 1.99, "O1": -1.07, "O2": -1.18, "O3": -1.12}, "mean_basin_volumes_Å3": {"Li": 3.2, "Mn": 7.1, "Rh": 12.1, "O": 12.9}}, "ground_state": {"method": "r²SCAN+U", "program": "our DFT code", "energy_above_hull_meV_per_atom": 1, "magnetic_order": "ferromagnetic"}, "notes_on_the_results": {"notes": ["The remaining notes are on the crystal's structure and ground state.", "The gap depends on the magnetic order: on the k-points of the final runs in r²SCAN+U, an order with opposed spins at +2.0 meV per Mn has a gap about 0.4 eV wider than the given order's."]}, "run_times": {"this_property": ["Our DFT code, r²SCAN+U single point with Bader charges (14 atoms, 320 k-points, spin-polarised): 33 s on 16 vCPUs (Intel Xeon)."]}}